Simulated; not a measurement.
{"material": "amorphous SiO₂/largely crystalline HfO₂ with an oxide layer of Ho, at 10.9×10¹⁴ cations/cm²", "family": "thinner and thicker dipole layers between amorphous silica and largely crystalline hafnia", "design": {"dopant": "Ho", "codopant": null, "share": 50, "cations": 12}, "added_cations_1e14_per_cm2": {"Ho": 10.88}, "method": "Learned potentials made this structure. NEP89 quenched the two films, and PET-MAD relaxed them, and then, with every mass set to 25 u, melted the middle of the stack at 5000 K, held it at 3200 K for 4.5 ps, cooled it to 1400 K in 9 ps and then to 100 K, and relaxed it. r²SCAN in our DFT code at 500 eV (PAW, Γ point, dipole correction) then relaxed it for up to 12 steps, towards 0.12 eV/Å. Atoms tagged 0 stayed where the potentials put them, and those tagged 2 moved as one body. The undoped stacks' and crystalline oxides' values were calculated beforehand in our DFT code, with the same PAW files. A threshold shift is the vacuum step of a blank, which is the same stack with a layer of HfO₂, less this stack's. The learned potential is poor for open 4f shells, so it melted Y in place of Ho, and only the DFT relaxation tells the two apart. There Ho is trivalent, with its 4f electrons held in the core, so their levels are left out of the gap. The blank's layer has as many cations as this one. What HSE06 adds to the blank is taken from a blank with eight. No cell was tested for whether bonds still join the silica to the hafnia.", "check_against_measurements": "At this dose the method failed its check. With La, Al and Y, mean shifts from the blank were 0.37 V off, where predicting no shift gives 0.29, though the three came out in the measured order. From the stack with no layer, which wasn't the check's zero, they were 0.20 V off. The measured values were interpolated or scaled from other doses, and the other elements and quantities are unchecked at this one. No measured shift was compared for Ho.", "limits": "There is no silicon channel, gate metal or fixed charge, and the layer was put at the interface by hand. The potentials have no explicit long-range electrostatics. PET-MAD's energies favour large dipoles more than r²SCAN's do, so it probably exaggerates differences between layers. The slab's free faces can set its gap. The melt's height is fixed by an assumed volume for each oxide, which the added thickness mostly repeats.", "note": "This is one small glass. Its step scatters from glass to glass by 0.6 to 1.2 V, depending on the layer, so only the mean of many is a prediction. A state's shares are as our DFT code divides it among the atoms, and another division would give other shares.", "caution": "Some of these results are doubtful; see the notes after them.", "zero_of_the_shifts": "The blank only adds HfO₂ to HfO₂, which should shift nothing, yet its vacuum step lies 0.41 ± 0.05 V from that of the stack with no layer, for an unknown cause. So the zero of these shifts is unsure by about that much, and those from the blank were mostly more negative than the measured ones.", "threshold_shift_of_all_cells_V": {"mean": -0.715, "standard_error": 0.075, "cells": 128, "mean_from_the_stack_with_no_layer": -0.305}, "r2SCAN": {"vacuum_step_hafnia_less_silica_eV": -1.354, "slab_gap_eV": 4.18, "highest_filled_state_shares": {"Si": 0.03, "O": 0.96, "Hf": 0.0, "Ho": 0.02}, "lowest_empty_state_shares": {"Si": 0.0, "O": 0.41, "Hf": 0.57, "Ho": 0.01}, "threshold_shift_V": -1.228, "largest_force_left_eV_per_angstrom": 0.067, "dopants": {"Ho": {"effective_coordination_number": 5.17, "oxygen_bond_angstrom": 2.255, "share_of_its_oxygens_on_Si": 0.51, "share_of_its_oxygens_on_Hf": 0.41}}, "Si_O_Si_bridges": 38, "oxygens_on_one_Si": 20, "O_O_bonds": 0}, "structure_from_the_learned_potentials": {"cell_angstrom": [10.5, 10.5, 31.0], "elements": "Si O O O O O Si O O O O O Si Si O Si O O O Si O O O Si O Si Si Si O O Si Si O Si Si Si O O O Si Si O Si O O Si O O O O O Si O Si O O O O Si O Si O Si O O O O O O O O O O O O O O O Hf Hf O O O O O Hf Hf Hf Hf O O O O O O O Hf O Hf Hf O Hf O Hf Hf O O O O O Hf O O O O O O Hf O O O Hf O O Hf Hf O Hf O O Hf O Hf Hf O Hf O O O O O O Hf Hf Ho O O O O Ho Ho Ho O Ho O O O O O Ho O Ho Ho O O Ho O O O O Ho Ho O Ho", "tags": "110111110011111110000100100001110110001000001000001010101010001011100111111222121221212111212211212222212221112112122112121111122212212211122211111111111111111111111111111111", "positions_angstrom": [[0.354, 2.39, 11.848], [1.16, 6.28, 12.99], [5.498, 1.942, 8.036], [6.394, 6.749, 11.091], [8.28, 9.505, 13.1], [3.797, 7.451, 10.539], [2.574, 6.723, 9.694], [2.967, 8.689, 17.681], [8.62, 5.064, 6.936], [3.021, 6.167, 8.242], [1.855, 1.814, 12.138], [8.017, 4.877, 11.959], [5.363, 7.994, 10.904], [6.975, 4.206, 13.091], [2.992, 4.309, 12.826], [8.34, 2.216, 16.452], [5.536, 4.945, 12.862], [2.45, 4.68, 6.033], [6.457, 4.384, 8.265], [3.416, 8.642, 6.497], [3.221, 0.674, 7.676], [8.276, 5.905, 9.483], [1.993, 8.897, 7.293], [6.089, 3.212, 7.213], [7.641, 4.864, 14.46], [8.752, 9.887, 7.558], [2.376, 6.126, 6.727], [6.188, 8.374, 8.048], [5.011, 3.895, 6.21], [3.765, 1.52, 10.165], [1.735, 5.041, 12.124], [3.236, 0.981, 11.693], [9.232, 0.253, 6.258], [7.932, 6.244, 11.046], [9.408, 8.351, 12.945], [0.744, 7.982, 7.819], [3.233, 3.182, 8.028], [9.786, 8.64, 7.73], [1.235, 7.628, 9.364], [7.53, 5.58, 8.052], [8.826, 3.444, 6.837], [0.48, 1.343, 7.876], [0.002, 1.269, 6.316], [3.533, 9.895, 5.466], [2.129, 5.493, 10.627], [3.462, 3.5, 6.429], [7.404, 2.807, 6.366], [4.726, 8.61, 7.43], [8.807, 0.345, 8.877], [3.287, 2.171, 5.522], [9.111, 0.912, 15.7], [3.953, 1.818, 8.577], [0.454, 4.027, 12.05], [2.821, 0.724, 6.069], [10.366, 1.95, 10.38], [9.991, 2.781, 5.909], [5.336, 8.977, 12.137], [9.069, 2.975, 8.379], [4.189, 4.923, 13.758], [6.768, 6.92, 7.63], [9.789, 1.638, 8.936], [0.836, 6.633, 6.889], [2.726, 9.748, 16.39], [7.237, 9.408, 7.384], [1.17, 2.308, 18.365], [2.763, 9.96, 11.73], [6.816, 2.616, 13.098], [3.229, 7.18, 5.816], [1.272, 0.677, 5.555], [9.016, 7.315, 11.683], [3.637, 0.097, 19.824], [6.022, 8.735, 9.6], [8.953, 5.396, 21.863], [6.399, 7.289, 19.732], [6.181, 5.393, 21.546], [10.033, 5.349, 25.484], [1.976, 5.355, 25.524], [7.544, 3.607, 23.716], [10.125, 3.586, 21.46], [0.828, 0.099, 25.104], [8.98, 8.821, 21.922], [10.07, 3.599, 23.527], [1.977, 8.848, 25.524], [3.743, 7.168, 19.802], [4.777, 5.361, 25.465], [10.336, 0.074, 21.415], [3.408, 8.854, 23.989], [0.842, 3.643, 16.883], [2.505, 5.487, 19.84], [3.861, 0.368, 16.267], [4.779, 1.86, 25.467], [6.652, 7.703, 16.381], [10.07, 7.101, 23.528], [4.818, 7.106, 23.507], [8.952, 1.816, 21.862], [7.908, 5.586, 17.974], [8.661, 5.357, 24.012], [3.648, 5.419, 21.771], [8.66, 1.857, 24.011], [0.828, 7.102, 25.106], [7.546, 7.109, 23.716], [6.069, 0.109, 25.099], [4.777, 8.858, 25.463], [2.407, 8.848, 20.074], [0.829, 3.6, 25.106], [2.29, 0.101, 23.706], [4.818, 3.604, 23.511], [0.906, 1.957, 21.272], [6.208, 8.834, 21.814], [1.974, 5.081, 17.958], [6.07, 3.608, 25.099], [8.966, 7.155, 19.912], [3.64, 8.846, 21.778], [7.217, 5.358, 25.528], [1.122, 10.436, 19.669], [2.292, 3.604, 23.709], [10.033, 8.857, 25.483], [7.625, 8.849, 20.386], [6.382, 0.129, 14.712], [1.979, 1.85, 25.523], [6.826, 2.736, 16.194], [6.07, 7.108, 25.096], [0.93, 5.164, 21.089], [6.053, 1.851, 21.519], [5.06, 7.086, 21.431], [7.596, 5.289, 19.987], [6.286, 3.731, 19.698], [3.409, 1.853, 23.992], [7.22, 1.86, 25.534], [7.542, 0.11, 23.717], [4.966, 3.607, 21.315], [7.217, 8.86, 25.529], [3.408, 5.356, 23.991], [5.024, 0.112, 21.371], [2.289, 7.104, 23.704], [8.66, 8.859, 24.01], [1.116, 7.221, 19.586], [9.014, 10.396, 19.926], [0.983, 8.807, 21.592], [4.817, 0.107, 23.51], [10.037, 1.85, 25.48], [10.068, 0.097, 23.524], [10.353, 7.054, 21.37], [2.393, 1.745, 19.945], [10.154, 0.21, 17.908], [6.366, 10.304, 19.734], [4.586, 6.166, 17.187], [9.868, 1.877, 12.974], [1.433, 2.722, 15.325], [2.505, 8.257, 12.974], [6.417, 5.207, 16.328], [2.733, 6.558, 16.191], [3.673, 6.402, 14.19], [7.594, 1.854, 19.946], [9.264, 8.809, 17.27], [0.375, 9.048, 13.061], [0.429, 5.719, 16.054], [9.403, 3.468, 16.357], [2.68, 8.659, 15.148], [6.556, 0.346, 12.64], [9.164, 7.453, 14.322], [5.234, 8.025, 17.923], [0.527, 0.899, 14.451], [4.387, 1.264, 12.815], [3.387, 3.58, 19.897], [5.036, 1.796, 15.042], [1.232, 10.393, 16.403], [3.582, 1.81, 21.803], [8.426, 1.611, 17.96], [4.55, 4.068, 15.099], [9.733, 6.835, 17.785], [9.814, 5.392, 14.155], [8.966, 3.738, 19.886], [7.885, 9.172, 15.397]]}, "structure_after_r2SCAN": {"cell_angstrom": [10.5, 10.5, 31.0], "elements": "Si O O O O O Si O O O O O Si Si O Si O O O Si O O O Si O Si Si Si O O Si Si O Si Si Si O O O Si Si O Si O O Si O O O O O Si O Si O O O O Si O Si O Si O O O O O O O O O O O O O O O Hf Hf O O O O O Hf Hf Hf Hf O O O O O O O Hf O Hf Hf O Hf O Hf Hf O O O O O Hf O O O O O O Hf O O O Hf O O Hf Hf O Hf O O Hf O Hf Hf O Hf O O O O O O Hf Hf Ho O O O O Ho Ho Ho O Ho O O O O O Ho O Ho Ho O O Ho O O O O Ho Ho O Ho", "tags": "110111110011111110000100100001110110001000001000001010101010001011100111111222121221212111212211212222212221112112122112121111122212212211122211111111111111111111111111111111", "positions_angstrom": [[0.306, 2.306, 11.849], [1.225, 6.136, 13.017], [5.498, 1.942, 8.036], [6.431, 6.626, 11.104], [8.2, 9.227, 12.915], [3.762, 7.247, 10.558], [2.497, 6.65, 9.67], [2.664, 8.2, 17.351], [8.62, 5.064, 6.936], [3.021, 6.167, 8.242], [1.779, 1.665, 12.079], [8.024, 4.598, 11.684], [5.333, 7.805, 10.896], [6.957, 3.83, 12.724], [2.92, 4.054, 12.519], [8.165, 1.815, 15.99], [5.484, 4.446, 12.403], [2.45, 4.68, 6.033], [6.457, 4.384, 8.265], [3.416, 8.642, 6.497], [3.221, 0.674, 7.676], [8.336, 5.912, 9.416], [1.993, 8.897, 7.293], [6.089, 3.212, 7.213], [7.5, 4.561, 14.11], [8.752, 9.887, 7.558], [2.376, 6.126, 6.727], [6.188, 8.374, 8.048], [5.011, 3.895, 6.21], [3.747, 1.486, 10.151], [1.669, 4.934, 12.04], [3.162, 0.871, 11.615], [9.232, 0.253, 6.258], [7.947, 6.064, 10.974], [9.396, 8.128, 12.872], [0.744, 7.982, 7.819], [3.233, 3.182, 8.028], [9.786, 8.64, 7.73], [1.222, 7.633, 9.366], [7.53, 5.58, 8.052], [8.826, 3.444, 6.837], [0.48, 1.343, 7.876], [0.002, 1.269, 6.316], [3.533, 9.895, 5.466], [1.92, 5.426, 10.527], [3.462, 3.5, 6.429], [7.404, 2.807, 6.366], [4.726, 8.61, 7.43], [8.807, 0.345, 8.877], [3.287, 2.171, 5.522], [8.936, 0.451, 15.315], [3.953, 1.818, 8.577], [0.36, 3.948, 12.076], [2.821, 0.724, 6.069], [10.373, 1.956, 10.355], [9.991, 2.781, 5.909], [5.152, 8.733, 12.158], [9.069, 2.975, 8.379], [4.202, 4.582, 13.372], [6.768, 6.92, 7.63], [9.789, 1.638, 8.936], [0.836, 6.633, 6.889], [2.518, 9.314, 16.119], [7.237, 9.408, 7.384], [0.863, 1.858, 17.966], [2.689, 9.851, 11.557], [6.953, 2.249, 12.619], [3.229, 7.18, 5.816], [1.272, 0.677, 5.555], [9.099, 6.992, 11.684], [3.371, -0.43, 19.318], [5.982, 8.626, 9.63], [8.687, 4.87, 21.334], [6.136, 6.781, 19.195], [5.925, 4.882, 21.022], [9.76, 4.822, 24.948], [1.703, 4.828, 24.988], [7.271, 3.08, 23.18], [9.873, 3.056, 20.936], [0.555, -0.428, 24.568], [8.707, 8.305, 21.386], [9.797, 3.071, 22.991], [1.704, 8.321, 24.988], [3.484, 6.647, 19.307], [4.504, 4.834, 24.929], [10.07, -0.445, 20.909], [3.135, 8.326, 23.453], [0.717, 3.175, 16.454], [2.273, 4.968, 19.323], [3.663, -0.068, 16.139], [4.506, 1.333, 24.931], [6.444, 7.273, 16.016], [9.797, 6.574, 22.992], [4.546, 6.578, 22.971], [8.674, 1.305, 21.341], [7.736, 5.112, 17.487], [8.388, 4.829, 23.476], [3.391, 4.89, 21.24], [8.387, 1.329, 23.475], [0.555, 6.574, 24.57], [7.273, 6.581, 23.18], [5.796, -0.418, 24.563], [4.504, 8.331, 24.927], [2.136, 8.322, 19.554], [0.556, 3.073, 24.57], [2.017, -0.426, 23.17], [4.544, 3.077, 22.975], [0.644, 1.43, 20.797], [5.966, 8.322, 21.27], [1.946, 4.552, 17.416], [5.797, 3.08, 24.562], [8.703, 6.642, 19.408], [3.383, 8.325, 21.258], [6.944, 4.831, 24.992], [0.858, 9.937, 19.188], [2.019, 3.077, 23.173], [9.76, 8.33, 24.947], [7.382, 8.346, 19.832], [6.197, -0.146, 14.548], [1.706, 1.323, 24.987], [6.669, 2.392, 15.741], [5.797, 6.581, 24.56], [0.664, 4.626, 20.541], [5.775, 1.327, 20.989], [4.813, 6.573, 20.904], [7.358, 4.762, 19.473], [6.034, 3.217, 19.176], [3.136, 1.326, 23.456], [6.947, 1.333, 24.998], [7.269, -0.417, 23.181], [4.713, 3.093, 20.783], [6.944, 8.332, 24.993], [3.135, 4.828, 23.455], [4.764, -0.421, 20.835], [2.016, 6.576, 23.168], [8.387, 8.332, 23.474], [0.836, 6.67, 19.034], [8.737, 9.942, 19.438], [0.706, 8.262, 21.063], [4.544, -0.421, 22.974], [9.764, 1.323, 24.944], [9.795, -0.43, 22.988], [10.092, 6.518, 20.845], [2.14, 1.223, 19.474], [9.897, -0.181, 17.49], [6.093, 9.782, 19.181], [4.348, 5.794, 16.733], [9.785, 1.773, 12.916], [1.474, 2.156, 15.05], [2.636, 8.079, 12.729], [6.205, 4.901, 15.916], [2.553, 6.095, 15.661], [3.824, 6.102, 13.795], [7.333, 1.346, 19.459], [8.944, 8.433, 16.993], [0.345, 8.861, 12.938], [0.244, 5.292, 15.705], [9.295, 2.994, 15.846], [2.667, 8.269, 14.858], [6.456, 0.114, 12.519], [9.119, 7.228, 14.239], [4.96, 7.625, 17.493], [0.347, 0.429, 14.135], [4.31, 1.077, 12.758], [3.147, 3.045, 19.39], [4.768, 1.428, 14.955], [1.014, 9.905, 16.048], [3.31, 1.279, 21.288], [8.18, 1.198, 17.495], [4.469, 3.724, 14.725], [9.494, 6.435, 17.317], [9.638, 5.126, 13.846], [8.698, 3.203, 19.381], [7.652, 8.815, 15.167]]}, "notes_on_the_results": {"known_limit": "Where our DFT code holds a lanthanide's 4f shell in the core, it uses pslibrary's PAW files with an added f projector. That projector was set by agreement with VASP, so a repeat in VASP isn't wholly independent. "}, "run_times": ["melt and quench of 2 cells with the learned potential PET-MAD, 64 runs (174 atoms): 2,765 to 5,926 s each on 4 vCPUs (AMD EPYC, Intel Xeon).", "r²SCAN relaxation in our DFT code, 128 runs (174 atoms): 174 to 1,104 s each on 16 vCPUs (AMD EPYC, Intel Xeon).", "HSE06 single point in our DFT code, 4 runs (174 atoms): 585 to 1,023 s each on 16 vCPUs (AMD EPYC, Intel Xeon)."]}